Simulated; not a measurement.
{"material": "amorphous Si₄₂Al₂₃Zr₂₃B₁₂ oxide", "nominal_atomic_percent": {"Al": 8.14, "B": 4.25, "O": 64.6, "Si": 14.87, "Zr": 8.14}, "how_its_cells_were_made": "The learned potential PET-MAD-S 1.6 cooled 6 melts of about 98 atoms (starting temperature 4000 to 4500 K) at 110 to 120 K/ps, with its pressure corrected to DFT's, to 45% of their starting temperature, and then to 300 K in a few ps. VASP, in r²SCAN+rVV10 without spin, then relaxed each glass's atoms and volume at 0 K. Springs kept the hot anions from pairing. So fast a quench leaves more disorder than a real glass has, and the composition may really crystallise or unmix.", "cell": "Number 2 of 6. One cell's values scatter about the glass's.", "atoms_in_the_cell": {"Al": 8, "B": 4, "O": 64, "Si": 15, "Zr": 8}, "structure": {"method": "A learned potential's quench, last relaxed in r²SCAN+rVV10 by our DFT code.", "cubic_cell_side_angstrom": 10.926, "positions_angstrom": {"Al": [[6.64, 7.19, 8.02], [3.79, 3.67, 2.07], [6.88, 0.11, 1.16], [1.72, 9.35, 5.61], [9.18, 4.64, 0.77], [10.21, 4.51, 9.24], [1.39, 3.62, 5.84], [6.04, 10.11, 3.74]], "B": [[4.23, 7.74, 6.35], [5.53, 1.68, 8.07], [8.52, 9.25, 1.98], [3.32, 5.15, 9.47]], "O": [[0.4, 9.7, 1.13], [5.09, 1.56, 9.43], [1.76, 2.55, 4.51], [9.53, 5.33, 7.8], [0.86, 9.35, 3.77], [2.17, 0.09, 5.52], [10.65, 3.66, 6.12], [8.82, 1.44, 8.83], [5.25, 8.7, 3.08], [0.22, 6.21, 2.76], [5.9, 10.04, 0.21], [4.19, 8.17, 10.81], [10.36, 5.56, 10.68], [6.55, 3.19, 2.04], [8.79, 9.72, 0.69], [6.58, 0.64, 7.72], [4.86, 5.06, 1.6], [10.0, 6.19, 5.5], [10.19, 0.98, 0.06], [2.07, 9.46, 9.24], [10.45, 9.75, 9.51], [2.3, 5.07, 10.35], [4.84, 0.04, 4.85], [0.76, 6.98, 8.53], [9.08, 3.46, 10.32], [10.45, 3.88, 1.69], [5.47, 7.94, 6.88], [1.95, 7.26, 0.82], [2.25, 2.7, 7.05], [1.02, 0.83, 2.5], [3.8, 6.56, 5.88], [3.46, 8.9, 6.22], [6.39, 5.51, 8.17], [3.62, 6.28, 8.82], [9.54, 2.39, 3.88], [4.05, 2.58, 0.74], [1.91, 5.06, 5.15], [8.62, 1.65, 6.23], [5.87, 0.71, 2.55], [2.84, 9.8, 2.15], [6.89, 2.21, 4.44], [8.24, 4.16, 5.52], [0.58, 9.33, 7.08], [7.56, 10.01, 2.58], [0.44, 3.35, 8.8], [2.47, 1.99, 9.65], [9.14, 8.22, 2.54], [4.17, 4.0, 9.27], [4.41, 2.72, 3.53], [6.53, 8.0, 9.53], [2.07, 3.95, 2.18], [7.7, 5.33, 1.29], [1.28, 7.55, 5.46], [2.9, 6.93, 3.43], [6.34, 4.1, 10.43], [6.11, 2.98, 7.86], [7.67, 1.41, 0.37], [0.8, 0.75, 8.18], [8.15, 7.76, 7.18], [9.55, 8.73, 5.38], [6.93, 9.65, 5.43], [4.78, 9.75, 8.7], [4.46, 1.25, 7.1], [8.68, 10.23, 7.31]], "Si": [[0.8, 10.11, 8.52], [1.31, 10.18, 2.4], [8.25, 9.11, 6.22], [10.22, 10.27, 0.11], [2.49, 6.49, 4.91], [3.94, 2.42, 10.11], [5.39, 9.03, 10.03], [5.93, 2.22, 3.15], [1.47, 2.21, 8.42], [5.89, 4.21, 8.88], [9.55, 4.79, 6.22], [8.37, 2.61, 4.97], [8.19, 0.82, 7.52], [8.9, 1.82, 10.39], [6.32, 4.51, 1.1]], "Zr": [[10.5, 7.64, 3.84], [10.47, 7.42, 7.13], [3.79, 8.09, 2.0], [3.41, 1.48, 5.33], [5.18, 10.18, 6.81], [0.43, 2.61, 3.0], [2.35, 7.56, 9.82], [1.07, 5.41, 1.15]]}}, "density": {"method": "The volume that VASP's r²SCAN+rVV10 gave after the learned potential's quench.", "known_error": "It was 4% from the measured density (root mean square) in 45 oxide glasses and dense films.", "g_per_cm3": 3.1}, "thermal_conductivity": {"method": "Calculated by the harmonic theory of Allen and Feldman, in r²SCAN+rVV10 without spin, by our plane-wave PAW DFT code. That relaxed the cell's atoms again at its volume, to 0.003 eV/Å, and found its force constants by perturbation theory, at 500 eV and Γ. They were interpolated to 4×4×4 wavevectors, with the long-ranged forces of the Born charges. A mode's diffusivity sums its couplings to the others by the heat flux, and we gave that sum's delta function a Gaussian's standard deviation of 1.4 meV, which is four spacings of the lower half of the modes. The modes have Bose–Einstein statistics, and the structure is frozen at every temperature. Anharmonicity, the long free paths of sound waves, any electrons' heat and a film's interfaces are left out.", "known_error": "It usually reads low, and it failed its check on films. For about 55 bulk oxide glasses at room temperature, it gave a median 0.8 of the measured value, and 0.65 to 1.1 for eight in ten. About a quarter of those were measured as diffusivities, which we multiplied by our own heat capacities. For 19 oxide and nitride films the median was 0.8 too, but that range was 0.5 to 1.6, and it predicted the changes between one laboratory's films no better than assuming none. In–Zn and In–Ga–Zn oxides read 0.45 to 0.75, and no oxide of Hf or Zr could be checked. Other temperatures are nearly unchecked, and the cold values can be much lower still, as Si₃N₄'s was at 100 K.", "at_300_k_w_per_m_k": 0.814, "along_x_y_and_z_at_300_k_w_per_m_k": [0.767, 0.786, 0.888], "by_temperature_w_per_m_k": {"100 K": 0.407, "150 K": 0.566, "200 K": 0.676, "250 K": 0.755, "300 K": 0.814, "400 K": 0.892, "500 K": 0.94, "600 K": 0.971}}, "dielectric_response": {"method": "Perturbation theory in r²SCAN+rVV10 by our DFT code, on a shifted 2×2×2 mesh, with the ions' part from the harmonic modes at Γ. One soft mode can dominate that part in a cell.", "known_error": "These weren't themselves checked against measurements. In 356 oxide cells both constants were a median 2% above those of a method in VASP, whose static constant erred by about 25% against measured oxides. That one was 1.6 to 1.8 times too high for five of nine films with much La or Zr, and only 0.4 to 0.6 of the four highest measured constants, those of Nb₂O₅, SrTa₂O₆, LaLuO₃ and a bismuth borate.", "electronic_dielectric_constant": 2.79, "static_dielectric_constant": 7.41, "mean_born_charges_e": {"Al": 2.86, "B": 2.29, "O": -1.86, "Si": 3.35, "Zr": 4.6}}, "run_times": ["r²SCAN+rVV10 relaxation, perturbation theory with a field and Allen–Feldman sums in our DFT code (99 atoms): 405 s on 16 vCPUs (AMD EPYC)."]}